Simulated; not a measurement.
{"defect": "Si in place of Ga", "passivant": "H", "place": "2.5 Å into the amorphous InGaZnO₄ from interface 1, amorphous InGaZnO₄ under amorphous SiO₂", "stack": "amorphous SiO₂ on amorphous InGaZnO₄", "series": ["H beside an impurity on one Ga site of amorphous InGaZnO₄ (at Ga14) in a stack of amorphous SiO₂ on amorphous InGaZnO₄, by the impurity"], "model": "The clean cell has 245 atoms and is 11.0 × 11.0 Å in the plane. It repeats 14 Å of amorphous InGaZnO₄ and 12 Å of amorphous SiO₂, with no vacuum. The periodic stack has 14 Å of amorphous InGaZnO₄ and 12 Å of amorphous SiO₂, with two abrupt interfaces and no hydrogen. Both glasses were melted and quenched together, with walls to keep their cations from mixing, on the learned potential NEP89, and then annealed on the learned potential PET-MAD, while a restraint kept the layers from polarising along the normal. This one was chosen from 8 that r²SCAN relaxed, by their energies, gaps, built-in fields and odd coordinations. r²SCAN aged it by keeping whichever of 644 local disturbances lowered it, and relaxed its atoms and its period at a fixed area. The disorder of so small a cell leaves a built-in field of about 0.6 V/nm in the amorphous SiO₂, in r²SCAN. It is one model of many possible local structures.", "method": "Plane-wave PAW DFT in our DFT code, with waves that fade out about a cutoff of 510 eV and end at 561, the one k-point (¼, ¼, ¼) and 0.01 eV of Gaussian smearing. The meta-GGA r²SCAN and the screened hybrid HSE06 each relaxed all the atoms, at a fixed lattice. The learned potential PET-MAD, which knows no charge, relaxed 48 starts of the bare defect and 86 with the passivant, and proposed their forms. Rough neutral single points, and then the relaxed states' orbitals, suggested which charges could be stable with the Fermi level between about -0.3 and 2.9 eV on HSE06's scale below. No charge past ±4 was tried, nor past ±2 in a cell that differs from the clean one only by an O atom or an added H. r²SCAN relaxed the likeliest forms, and any that were built by rule, with the charge +3, +2, +1 or 0 when bare and +4, +3, +2 or +1 with the passivant. In each charge that the bare defect or the passivated one held, it also relaxed any new form among the lowest two that another learned potential found from those forms and 32 or more distortions. For the bare and the passivated defect that search had two rounds, whose starts and forms are counted together, repeats included. The second had more and other distortions, and handed up to twice as many forms to r²SCAN. HSE06 relaxed the lowest of them, and further starts. Each charge's lowest state was then solved again with a free spin and a search for lower electronic states. A charge counts only if it stays at the defect, and its periodic images are removed by this study's own solution of Komsa and Pasquarello's model for layered dielectrics. The single points are only of the charges that HSE06 holds. So small a cell can't show a shallow level. A layer's band edges are calculated apart, in the same functional on a k-mesh, and lined up by the potential at its inner atoms. They are the bulk material's, and lack a thin layer's confinement, though a monolayer's are those of the lone sheet. A crystal's have r²SCAN's shift from spin–orbit coupling, which nothing else has, and a glass's lie in the tails of its bands. No energy has vibrations or temperature.", "known_errors": "Against 10 measured activation energies of H₂'s reaction with dangling bonds and of the H's loss, with zero-point terms, HSE06 was 0.35 eV off on average (16% of their size). That missed our marks, but beat predicting no change between like cases. The others' mean misses were: HISS 0.36 eV (17%), r²SCAN 0.39 eV (18%). At the Si and Ge of a channel, its barriers counted from H₂ in the gas were on average 0.33 eV too low (21%), and its energies to free an H atom 0.48 eV too high (18%). Some of the measured barriers count from H₂ dissolved in the oxide, which could move that first error by 0.1 eV (6%) either way. Those are all in Si, SiGe, SiC or SiO₂, and no other material's, passivant's or step's energy was checked. r²SCAN's anharmonic X–H stretches were on average 2.6% from 12 measured ones, some of them on free surfaces. That failed our check, as it did no better between like cases than predicting no change. Against 10 measured levels of dangling bonds at Si and SiC under SiO₂, HSE06 was 0.58 eV off on average (28% of the gap). That failed our check, as it did no better between like cases than predicting no change. On Si its +1/0 levels were on average 0.31 eV too low (28%), and its 0/−1 levels 0.13 eV too high (12%). On SiC those of a C adatom over a second-layer C, which may not be the measured centre, were 2.01 eV too high (62%). Against 46 measured levels of main-group defects in bulk crystals, placed in the middle of such stacks' channels, HSE06 gave a value for 43, and was 0.13 eV off on average (7% of the gap). That missed our marks, but beat predicting no change between like cases. Against 24 measured levels of transition metals placed likewise, HSE06 was 0.18 eV off on average (13% of the gap). That passed our check. Against 9 measured levels in insulators, which are less surely assigned, HSE06 gave a value for 7, and was 0.54 eV off on average (8% of the insulator's calculated gap), mostly too low. That missed our marks, but beat predicting no change between like cases. Against 36 measured valence offsets at insulators, HSE06 was 0.73 eV off on average (36% of their size), mostly too low. That missed our marks, but beat predicting no change between like cases. HSE06's isotropic hyperfine couplings were a median of 22% from 9 measured ones. That missed our marks, but beat predicting no change between like cases. This stack's HSE06 barrier for holes from amorphous InGaZnO₄ into amorphous SiO₂, as a mean over its interfaces, is 0.81 eV (51%) under one laboratory's measurement. A 4×4 k-mesh moved r²SCAN's formation energies of seven defects by up to 0.03 eV (about 1%) in a stack on Si that is 12 Å wide, and a Si vacancy's by 0.18 eV (about 5%) in one of 11 Å. The search for forms had one round unless the method says two, and it can miss a lower one, above all in a glass. After one round, a harder search put some charge over 0.1 eV lower in r²SCAN in 18 of 70 random defects, by 0.55 eV on average (19% of those formation energies) and up to 1.3. After two, a third round did so in 8 of 50 others, by 0.47 eV on average (23% of those formation energies) and up to 1.0. A state with fewer than two unpaired electrons had our DFT code's light search for lower electronic states, and its standard one lowered none of 180 such states. In 139 defects, VASP's r²SCAN levels on the same structures differed by 0.02 eV on average (0.8% of the first layer's HSE06 gap). In 73 cases drawn at random, a wider search from another seed found a passivated form over 0.1 eV lower in r²SCAN for 21, by up to 3.44 eV (74% of its binding energy). In 69 cases, VASP's r²SCAN binding energy on the same structures differed by 0.03 eV on average (0.5%).", "notes": ["The lone interstitial: In HSE06's charge +1 it brings the new bonds Zn45–O140 and O225–H246.", "Bare: None of the other charges that were tried gave HSE06 a deep level in that range. This cell can't show a shallow level.", "With the passivant: Other charges were tried only in r²SCAN, which gave none that HSE06 took up. This cell can't show a shallow level."], "conventions": "Edges, levels and orbitals count from each functional's own valence edge of amorphous InGaZnO₄, where that layer comes nearest to the bare defect, though a lone interstitial inside that layer counts from the edge at its own place. A built-in field makes that edge vary with depth, which moves any energy that changes the charge. A binding energy is what it takes to remove the passivant, and a reaction energy is negative where passivation gives energy off. An energy at an edge or at mid-gap has the Fermi level there in amorphous InGaZnO₄, and each defect in its lowest held charge. Atoms keep their numbers in the clean stack, added ones follow those, and z runs across the layers. Each near atom is at its periodic image nearest the defect, so a bond may cross the cell's edge. An IAO charge is an atom's charge in our DFT code's intrinsic atomic orbitals.", "band_edges_eV": {"HSE06": {"amorphous InGaZnO₄": {"valence": 0.0, "conduction": 2.62}, "amorphous SiO₂": {"conduction": 7.1}}, "HISS": {"amorphous InGaZnO₄": {"valence": 0.0, "conduction": 3.55}, "amorphous SiO₂": {"valence": -0.5, "conduction": 8.05}}, "TASK": {"amorphous InGaZnO₄": {"valence": 0.0, "conduction": 2.47}, "amorphous SiO₂": {"valence": -0.57, "conduction": 7.93}}, "r²SCAN": {"amorphous InGaZnO₄": {"valence": 0.0, "conduction": 1.51}, "amorphous SiO₂": {"valence": -0.38, "conduction": 5.98}}}, "binding_energy_eV": {"against a free H atom": {"at the valence edge": {"HSE06": 5.15, "HISS": 5.63, "r²SCAN": 4.28}, "at mid-gap": {"HSE06": 3.84, "HISS": 3.86, "r²SCAN": 3.53}, "at the conduction edge": {"HSE06": 2.52, "HISS": 2.08, "r²SCAN": 2.77}}}, "effect on the gap of amorphous InGaZnO₄": {"bare, it has the charge +1 across the gap, as a fixed charge or an ionised donor; with the passivant, it has the charge +2 across the gap, as a fixed charge or an ionised donor": ["HSE06", "HISS", "r²SCAN"]}, "lowest_held_charges_as_the_Fermi_level_rises_through_that_gap": {"bare": {"HSE06": ["+1"], "HISS": ["+1"], "TASK": ["+1"], "r²SCAN": ["+1"]}, "passivated": {"HSE06": ["+2"], "HISS": ["+2"], "r²SCAN": ["+2"]}}, "charge_transition_levels_eV": {"bare": "No deep level was found.", "passivated": "No deep level was found."}, "agreement_of_the_functionals": {"spread_of_the_binding_energy_at_mid-gap": "0.33 eV, or 9% of HSE06's binding energy", "all_give_the_reaction_with_the_elements_one_sign": true, "all_give_one_effect_on_the_gap": true}, "bare_at_mid-gap_in_HSE06": [{"charge": "+1", "net_spin_moment_mu_B": 0, "atoms": [{"atom": "Si246", "bonds_angstrom": {"O61": 1.606, "O130": 1.62, "O123": 1.639, "O72": 1.706}, "bond_angles_degrees": [104.2, 108.2, 108.3, 109.3, 112.7, 114.0], "iao_charge": 1.71}, {"atom": "Zn54", "bonds_angstrom": {"O62": 1.977, "O205": 1.996, "O224": 2.056, "O108": 2.189}, "bond_angles_degrees": [80.3, 104.0, 107.5, 112.7, 115.5, 135.2], "iao_charge": 1.51, "iao_charge_in_the_clean_stack": 1.52}, {"atom": "O61", "bonds_angstrom": {"Si246": 1.606, "Ga11": 1.833}, "bond_angles_degrees": [142.4], "iao_charge": -0.89, "iao_charge_in_the_clean_stack": -0.92}], "new_bonds_angstrom": {"Zn54–O108": 2.19, "O61–Si246": 1.61, "O72–Si246": 1.71, "O123–Si246": 1.64, "O130–Si246": 1.62}, "broken_bonds_angstrom": {"Zn54–O61": 3.13}, "largest_move_of_a_host_atom_angstrom": {"within 5 Å": 0.62, "beyond": 0.17}, "included_correction_for_periodic_images_eV": 0.02}], "passivated_in_HSE06": [{"charge": "+2", "net_spin_moment_mu_B": 0, "atoms": [{"atom": "Si246", "bonds_angstrom": {"O130": 1.618, "O123": 1.628, "O61": 1.632, "O72": 1.703}, "bond_angles_degrees": [104.7, 108.4, 109.1, 109.2, 110.5, 114.9], "iao_charge": 1.71}, {"atom": "H247", "bonds_angstrom": {"O128": 0.997}, "iao_charge": 0.39}, {"atom": "Zn54", "bonds_angstrom": {"O62": 1.971, "O205": 2.012, "O224": 2.044, "O108": 2.12}, "bond_angles_degrees": [82.4, 104.6, 104.7, 115.3, 117.3, 131.7], "iao_charge": 1.52, "iao_charge_in_the_clean_stack": 1.52}, {"atom": "O61", "bonds_angstrom": {"Si246": 1.632, "Ga11": 1.875}, "bond_angles_degrees": [138.4], "iao_charge": -0.88, "iao_charge_in_the_clean_stack": -0.92}], "new_bonds_angstrom": {"Zn54–O108": 2.12, "O61–Si246": 1.63, "O72–Si246": 1.7, "O123–Si246": 1.63, "O128–H247": 1.0, "O130–Si246": 1.62}, "broken_bonds_angstrom": {"Zn54–O61": 3.2}, "largest_move_of_a_host_atom_angstrom": {"within 5 Å": 0.69, "beyond": 0.24}, "included_correction_for_periodic_images_eV": 0.12, "near_atoms_angstrom": {"O61": [-0.79, -0.44, 0.08], "Si246": [0.6, -1.11, 0.61], "H247": [-0.6, 1.11, -0.61], "O130": [1.61, 0.06, 1.09], "O128": [-0.5, 2.03, -0.98], "O72": [1.42, -1.89, -0.66], "Ga11": [-2.54, -0.18, 0.69], "O123": [0.25, -2.22, 1.75], "In37": [0.95, 3.01, 0.28], "Zn56": [1.12, 0.95, 2.84], "O214": [1.77, 1.24, -2.43], "O205": [-2.97, 0.72], "O67": [0.2, 2.54, 2.12], "O65": [-2.66, 1.58, 1.36], "Ga16": [0.09, 1.89, -2.86], "Ga5": [0.44, -2.77, -2.08], "Zn54": [-2.21, -0.25, -2.78], "O224": [-1.04, -1.92, -2.92], "O203": [-0.88, -3.52, -0.74], "In32": [-2.82, 2.74, -1.06], "O62": [-1.25, 1.13, -3.81], "O108": [-4.26, -0.47, -3.27]}}], "hydrogen's_vibrations_in_r²SCAN": {"charge": "+2", "stretches_with_only_that_bond's_atoms_moving_per_cm": [{"bond": "O128–H247", "length_angstrom": 1.005, "with_H": {"harmonic": 2974, "anharmonic_fundamental": 2536}, "with_D": {"harmonic": 2165, "anharmonic_fundamental": 1943}}], "harmonic_modes_of_its_H_with_all_other_atoms_held_per_cm": [1087, 1135, 2882], "their_zero_point_energy_eV": {"H": 0.316, "D": 0.224}}, "higher_forms_with_the_passivant": {"charge +2": {"r²SCAN": [{"eV_higher": 0.07, "net_spin_moment_mu_B": 0, "new_bonds_angstrom": {"In28–O212": 2.22, "Zn53–O223": 2.04, "Zn54–O108": 2.19, "O61–Si246": 1.61, "O72–Si246": 1.7, "O83–H247": 0.99, "O123–Si246": 1.64, "O130–Si246": 1.63}, "broken_bonds_angstrom": {"In27–O221": 2.83, "In28–O223": 3.08, "Zn53–O83": 2.96, "Zn54–O61": 3.08}}, {"eV_higher": 0.19, "net_spin_moment_mu_B": 0, "new_bonds_angstrom": {"In28–O212": 2.3, "Zn54–O108": 2.17, "O61–Si246": 1.59, "O72–Si246": 1.67, "O123–Si246": 1.68, "O123–H247": 1.0, "O130–Si246": 1.62}, "broken_bonds_angstrom": {"In28–O223": 2.94, "In30–O123": 3.44, "Zn54–O61": 3.13}}, {"eV_higher": 0.23, "net_spin_moment_mu_B": 0, "new_bonds_angstrom": {"Zn54–O108": 2.1, "O61–Si246": 1.7, "O61–H247": 1.05, "O72–Si246": 1.68, "O123–Si246": 1.61, "O130–Si246": 1.61}, "broken_bonds_angstrom": {"Zn54–O61": 3.22}}, {"eV_higher": 0.28, "net_spin_moment_mu_B": 0, "new_bonds_angstrom": {"Zn54–O108": 2.11, "O61–Si246": 1.63, "O72–Si246": 1.71, "O123–Si246": 1.64, "O130–Si246": 1.62, "O205–H247": 0.98}, "broken_bonds_angstrom": {"Ga11–O205": 2.82, "Zn54–O61": 3.55}}, {"eV_higher": 0.64, "net_spin_moment_mu_B": 0, "new_bonds_angstrom": {"Ga5–O89": 2.21, "Zn52–O179": 2.2, "Zn54–O108": 2.21, "O72–Si246": 1.68, "O123–Si246": 1.62, "O130–H247": 0.97, "O203–Si246": 1.67}, "broken_bonds_angstrom": {"Ga5–O203": 2.67, "In25–O203": 2.85, "Zn44–O89": 3.12, "Zn54–O61": 3.06}}, {"eV_higher": 0.75, "net_spin_moment_mu_B": 0, "new_bonds_angstrom": {"Zn54–O108": 2.17, "O61–Si246": 1.59, "O72–Si246": 1.68, "O123–Si246": 1.61, "O130–Si246": 1.71, "O130–H247": 0.98}, "broken_bonds_angstrom": {"Zn54–O61": 3.07, "Zn56–O130": 2.34}}, {"eV_higher": 1.26, "net_spin_moment_mu_B": 0, "new_bonds_angstrom": {"Ga9–O231": 1.96, "In37–O130": 2.11, "Zn52–O179": 2.24, "Zn54–O108": 2.15, "O61–Si246": 1.61, "O72–Si246": 1.69, "O123–Si246": 1.62, "O128–H247": 1.0, "O203–Si246": 1.68}, "broken_bonds_angstrom": {"Ga9–O203": 3.16, "In25–O203": 2.81, "In26–O79": 2.63, "In27–O221": 2.78, "Zn48–O231": 2.33, "Zn54–O61": 3.31}}]}}, "charges_tried_and_not_held_with_the_passivant": {"r²SCAN": {"+4": "a hole lay in the stack's own filled states, wholly or in part", "+1": "an electron lay in the stack's own empty states, wholly or in part"}}, "run_times": ["r²SCAN relaxation in our DFT code, 67 runs (245 to 246 atoms): 71 to 932 s each on 16 vCPUs (AMD EPYC, Intel Xeon).", "search of the defect's forms with the learned potential PET-MAD, 6 runs (245 to 246 atoms): 163 to 546 s each on 16 vCPUs (AMD EPYC, Intel Xeon).", "r²SCAN single point with a search for lower states in our DFT code, 7 runs (245 to 246 atoms): 120 to 197 s each on 16 vCPUs (AMD EPYC).", "r²SCAN rough single points on the proposed forms in our DFT code, 15 runs (245 to 246 atoms): 73 to 187 s each on 16 vCPUs (AMD EPYC, Intel Xeon).", "relaxations with a learned potential, and not DFT, 10 runs (245 to 246 atoms): 4 to 17 s each on one shared H100.", "HSE06 relaxation in our DFT code, 6 runs (245 to 246 atoms): 16 to 69 s each on one H200.", "HSE06 single point with a search for lower states in our DFT code, 2 runs (245 to 246 atoms): 36 to 39 s each on one H200.", "HSE06 relaxation in our DFT code, 4 runs (245 to 246 atoms): 490 to 1,319 s each on 16 vCPUs (Intel Xeon, Intel Xeon 6975P-C).", "HSE06 single point with a search for lower states in our DFT code, 2 runs (245 to 246 atoms): 745 to 1,187 s each on 32 vCPUs (AMD EPYC, Intel Xeon).", "HISS single point with a search for lower states in our DFT code, 2 runs (245 to 246 atoms): 998 to 1,945 s each on 32 vCPUs (AMD EPYC 9755, Intel Xeon).", "HISS single point with a search for lower states in our DFT code (245 atoms): 61 s on one H200.", "TASK single point with a search for lower states in our DFT code, 2 runs (245 atoms): 119 to 209 s each on 16 vCPUs (AMD EPYC, Intel Xeon 6975P-C).", "r²SCAN displacements of hydrogen in our DFT code (246 atoms): 726 s on 16 vCPUs (Intel Xeon 6975P-C).", "HSE06 relaxation in our DFT code (246 atoms): 61 s on one H100.", "HSE06 single point with a search for lower states in our DFT code (246 atoms): 37 s on one H100."]}